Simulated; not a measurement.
{"formula": "PrNiO3", "space_group": "Pnma", "property": "plasma frequency and Fermi velocity", "method": {"name": "r²SCAN+U (U = 2.4 eV on Ni)", "program": "Our DFT code and BoltzTraP2 26.3.1", "known_error": "In our tests on 28 metals, its plasma frequencies missed the measured ones by 13% in the median and were mostly too high, most of all in the magnets Fe and FeSn, at 1.7 and 2.6 times the measured."}, "notes": ["BoltzTraP2 interpolated the bands from 15488 irreducible k-points. The sums over the Fermi surface are at 300 K, without spin–orbit coupling. The plasma frequency is Drude's, unscreened. All electrons are taken to have one mean free path λ, which isn't calculated. Correlations that make electrons heavier are left out.", "These figures depend on the U, and this method can leave a real Mott insulator metallic.", "These are the figures of the magnetic order that is given, and can change much with that order.", "The remaining notes are on the crystal's structure and ground state.", "Pr is calculated as trivalent, with its 4f electrons held in the core, so their moment and levels are left out. Its PAW file is pslibrary's, regenerated with an added f projector that was set by agreement with VASP.", "r²SCAN+U can choose the wrong magnetic order, or give one to a crystal that really has none."], "caution": "The crystal's structure or ground state is in some doubt; see the notes after the results.", "values": {"plasma_frequency_eV": 2.76, "rms_fermi_velocity_1e5_m_per_s": 5.12, "resistivity_times_mean_free_path_1e-16_ohm_m2": 35.5, "lowest_plasma_frequency_eV": 2.68, "highest_plasma_frequency_eV": 2.84, "resistivity_times_mean_free_path_along_best_axis_1e-16_ohm_m2": 34.1, "resistivity_times_mean_free_path_along_worst_axis_1e-16_ohm_m2": 38.5, "spin_polarisation_of_current_percent": 100}, "structure": {"cell": {"a": 5.386, "b": 7.661, "c": 5.454}, "sites": [["Pr", "4c", 0.0267, 0.25, 0.494], ["Ni", "4a", 0, 0, 0], ["O", "4c", 0.4946, 0.25, 0.5675], ["O", "8d", 0.2261, 0.537, 0.727]], "relaxed_in": "r²SCAN+U (U = 2.4 eV on Ni)", "starting_structure": "a measured one from the Crystallography Open Database"}, "ground_state": {"method": "r²SCAN+U", "program": "our DFT code", "energy_above_hull_meV_per_atom": 0, "magnetic_order_without_4f_moments": "ferromagnetic"}, "notes_on_the_results": {"notes": ["The plasma frequency is 2.84 eV along a, 2.78 along c and 2.68 along b, with a root mean square of 2.76.", "The resistivity times λ is 34.1 × 10⁻¹⁶ Ω m² along a, 34.2 along c and 38.5 along b, with a harmonic mean of 35.5.", "The mean plasma frequency is 2.76 eV for the majority spin and 0.00 eV for the minority spin, which add in squares. In these sums the two spins have 0.13 and 0.00 states per eV and atom. With one relaxation time, the current's spin polarisation is 100%, in favour of the majority spin.", "The remaining notes are on the crystal's structure and ground state.", "The crystal comes out as a metal with its U, which suits insulators: a U favours moments, and an order of charges or orbitals that would open a gap can be missed."]}, "run_times": {"this_property": ["Our DFT code, r²SCAN+U single point with band energies, 72 runs (20 atoms, 392 k-points, spin-polarised): from 30 s (bands at 72 k-points) to 2.1 min (bands at 320 k-points) on 16 vCPUs (AMD EPYC), summing to 83 min.", "BoltzTraP2, band interpolation and Boltzmann transport, 5 runs (20 atoms, 8 bands): from 4 s (72 irreducible k-points) to 44 s (2,700 irreducible k-points) on 4 vCPUs (AMD EPYC), summing to 70 s.", "BoltzTraP2, band interpolation and Boltzmann transport, 2 runs (20 atoms, 8 bands): 3.5 min (7,446 irreducible k-points) and 17 min (15,488 irreducible k-points) on 32 vCPUs.", "Together these used 33 vCPU-hours."]}}